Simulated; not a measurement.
{"formula": "SrPdPtAl5", "space_group": "Imm2", "property": "relaxed structure and formation energy", "method": {"name": "r²SCAN", "program": "dft", "known_error": "On alloys and other crystals with few anions or none in our tests, it missed measured formation enthalpies by 0.05 eV per atom and volumes by 1.5% on average. Its competing phases and elements may have used any of our builds. Put on one zero, their energies agreed within 0.13 meV per atom in nine of ten, but about one magnetic run in fifty ended in another state."}, "notes": ["A learned potential took the relaxation's first steps, and DFT finished it. No distortion of lower symmetry was looked for, except any that an order of spins or orbitals brings, so the crystal may be unstable against one.", "The values with spin–orbit coupling rest on a further run, with no atom moved. All the others leave it out.", "The hull is built from a list of measured and predicted phases of these elements, in the same method. Most of those were relaxed by a learned potential and then loosely by DFT, which in a few left the potential's cell as it was.", "In our tests the cohesive energies of 22 transition metals missed by 0.4 eV per atom on average, and a compound carries its elements' errors in proportion.", "The states at the Fermi level are averaged over about 0.1 eV.", "A label such as Al1 counts that element's sites, in the structure's order.", "Our list of phases has no other structure of this formula, so none was compared."], "structure": {"cell": {"a": 4.114, "b": 7.338, "c": 10.038}, "sites": [["Sr", "2a", 0, 0, 0], ["Pd", "2b", 0, 0.5, 0.2378], ["Pt", "2b", 0, 0.5, 0.7621], ["Al", "2b", 0, 0.5, 0.001], ["Al", "4d", 0, 0.1878, 0.3422], ["Al", "4d", 0, 0.1891, 0.6543]], "relaxed_in": "r²SCAN", "before_relaxation": {"source": "a calculated one from the Open Quantum Materials Database", "space_group": "Imm2", "cell": {"a": 4.118, "b": 7.379, "c": 10.071}, "sites": [["Sr", "2a", 0, 0, 0], ["Pd", "2b", 0, 0.5, 0.2391], ["Pt", "2b", 0, 0.5, 0.7611], ["Al", "2b", 0, 0.5, 0.0009], ["Al", "4d", 0, 0.1889, 0.3448], ["Al", "4d", 0, 0.1904, 0.6517]]}}, "values": {"formation_energy_eV_per_atom": -0.764, "energy_above_hull_meV_per_atom": 12, "cohesive_energy_eV_per_atom": 4.46, "band_gap_eV": 0.0, "states_at_fermi_level_per_eV_per_atom": 0.29, "unenhanced_sommerfeld_coefficient_mJ_per_K2_per_mol_of_atoms": 0.67, "density_g_per_cm3": 5.74, "volume_Å3_per_atom": 18.94, "magnetic_order": "none", "formation_energy_with_spin_orbit_eV_per_atom": -0.76, "band_gap_with_spin_orbit_eV": 0.0, "states_at_fermi_level_with_spin_orbit_per_eV_per_atom": 0.3, "dimensions_of_bonding": 3, "is_polar": true, "nearest_neighbours_Å": {"Pd–Al": 2.38, "Pt–Al": 2.4, "Sr–Pt": 3.34}, "neighbours": {"Sr": "2 Pt at 3.34 Å, 2 Pd at 3.34 Å, 14 Al at 3.44 to 3.74 Å and 2 Sr at 4.11 Å", "Pd": "7 Al (1 at 2.38, 2 at 2.52 and 4 at 2.62 Å) and 2 Sr at 3.34 Å", "Pt": "7 Al (1 at 2.40, 2 at 2.53 and 4 at 2.60 Å) and 2 Sr at 3.34 Å", "Al1": "1 Pd at 2.38 Å, 1 Pt at 2.40 Å (Pd–Al–Pt 180°), 8 Al (4 at 2.92 and 4 at 2.95 Å) and 2 Sr at 3.67 Å", "Al2": "1 Pd at 2.52 Å, 2 Pt at 2.60 Å, 6 Al at 2.76 to 3.13 Å and 3 Sr (2 at 3.46 and 1 at 3.70 Å)", "Al3": "1 Pt at 2.53 Å, 2 Pd at 2.62 Å, 6 Al at 2.78 to 3.13 Å and 3 Sr (2 at 3.44 and 1 at 3.74 Å)"}, "lowest_mixture_of_other_formulas": [{"formula": "Sr2Pt3Al8", "space_group": "P4_2/nmc", "share_of_atoms": 0.542, "formation_energy_eV_per_atom": -0.875, "structure_is_from": "OQMD"}, {"formula": "SrPd2Al5", "space_group": "Immm", "share_of_atoms": 0.333, "formation_energy_eV_per_atom": -0.655, "structure_is_from": "OQMD"}, {"formula": "Pd2Al3", "space_group": "P-3m1", "share_of_atoms": 0.104, "formation_energy_eV_per_atom": -0.804, "structure_is_from": "the Materials Project"}, {"formula": "Al", "share_of_atoms": 0.021}], "energy_above_that_mixture_meV_per_atom": 12}, "notes_on_the_results": {"notes": ["The formation energy is relative to fcc Sr (ferromagnetic in r²SCAN, unlike the real metal; the moments lower that metal by about 8 meV per Sr atom), fcc Pd (ferromagnetic in r²SCAN, unlike the real metal; the moments lower that metal by about 10 meV per Pd atom), fcc Pt and fcc Al.", "No moments survive from a start with parallel spins."]}, "run_times": {"relaxation_and_ground_state": ["The learned potential PET-MAD, first guess at the structure, which DFT may not use (8 atoms): 11 s on 4 vCPUs (Intel Xeon).", "r²SCAN single point, 4 runs (8 atoms): from 9 s (288 k-points, light settings) to 20 s (576 k-points) on 4 vCPUs (AMD EPYC), summing to 57 s.", "r²SCAN relaxation (8 atoms, 288 k-points, 5 steps): 8 s on 16 vCPUs (AMD EPYC).", "r²SCAN single point with band energies (8 atoms, 288 k-points, bands at 244 k-points): 18 s on 16 vCPUs (AMD EPYC).", "r²SCAN single point with density of states (8 atoms, 135 k-points, 1,080-point k-mesh for the density of states): 23 s on 4 vCPUs (AMD EPYC).", "r²SCAN+SOC single point with density of states (8 atoms, 135 k-points, 1,080-point k-mesh for the density of states): 29 s on 16 vCPUs (AMD EPYC).", "Together these used 21 vCPU-minutes."]}}